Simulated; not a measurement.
{"step": "SiBr2Cl2* → SiBr2Cl* + Cl*", "face": "C49-TiSi₂(021)", "about": "Part of a network of reactions for the thermal atomic layer deposition of TiSi2 on itself. The slab was cut from the crystal at rev-vdW-DF2's lattice (a = 3.537, b = 13.585, c = 3.572 Å), and is 8.6 Å thick, with its lowest 56% of atoms held and Si outermost. In rev-vdW-DF2 it had the lowest surface energy, by only 0.1%, of 34 endings of 9 low-index faces that aren't polar, each in its smallest cell, at chemical potentials midway between those of the film's equilibria with its two neighbouring solids. In rev-vdW-DF2's tests of this slab with Cl, CO and an adatom, a finer k-mesh than the energies' moved an energy of adsorption by up to 0.010 eV (0.7%), a wider cell (where the site was the same) by 0.01 eV (0.8%), and more held layers by 0.04 eV (3.3%), where the percentages are of those energies' mean size. By rev-vdW-DF2's static energies this ending would take up more Si even at the film's Si-poor limit, so a lone fragment here binds to a face that would probably be partly covered. The solid TiSi2 of a cycle's reactions is the usual form, against which this one's static energy is -0.015 eV an atom in rev-vdW-DF2. The film is taken to be this form of the crystal, though it may grow in another, or be amorphous.", "method": "Plane-wave PAW DFT in our DFT code. rev-vdW-DF2 made the structures and vibrations, from starts that learned potentials proposed, and r²SCAN+rVV10, optB88-vdW and RPBE are single points on those structures. optB88-vdW is close kin to rev-vdW-DF2, so their agreement shows little, and RPBE has no dispersion, so it binds large fragments too weakly. A star marks what is adsorbed. Each fragment is alone in its cell on a clean face, where a film that grows is crowded and rough. Energies are electronic, with no zero-point energy unless they say so. The slab is Ti30Si60, with its lowest 50 atoms held, in a cell of 1.36 nm² by 27.5 Å, with a dipole correction. Its k-mesh is 2×2 shifted for structures and 3×3 for energies, which are extrapolated from a Gaussian smearing of 0.2 eV. Each energy had a search for lower electronic states. rev-vdW-DF2's also tested for a magnet, and the other methods have spin only where it found one. Wavenumbers are with the slab held still, so by the reduced mass the stretch of a bond to one of its atoms is too low, by up to about half where that atom is much the lighter. Reactants and products are each at their lowest found, and apart, from runs that aren't among those timed here. For a metal complex that any cycle doses, a whole silane, H2, O2, O3 and N2O, that is only among the forms in which it lands from the gas. Free molecules and solids were relaxed in rev-vdW-DF2 too, in cells and meshes of their own, and each method has one cutoff for them and the slab. Atoms count as bonded within 1.22 times the sum of their covalent radii plus 0.1 Å, and hollows of different stacking aren't told apart.", "search": "The learned potential PET-MAD began 36 scans and 80 guesses with the bonds half made, and refined the lowest, which it also tried at 24 other places. Another learned potential climbed from 32 copies of the lowest tops. DFT tried 4 of the lowest paths, and a lower one may exist. Moves between sites and conformers are taken to be faster than the step. One calculator jumped between all these structures, which is the likely cause of any warning on its trajectory's energy.", "known_errors": ["Against 15 barriers of small molecules on Ru, Rh, Ir and NiAl, derived from measurements (three are those of functionals that match molecular beams, one of them RPBE), the mean absolute error was 0.41 eV (46% of the mean size) in rev-vdW-DF2, 0.50 (55%) in r²SCAN+rVV10, 0.35 (39%) in optB88-vdW and 0.16 (18%) in RPBE. On average rev-vdW-DF2 put the 7 from the gas 0.56 eV (77%) too low, the 5 splittings on the surface 0.29 eV (31%) too low and the 3 recombinations 0.28 eV (22%) too high. In rev-vdW-DF2, 29 differences between them of over 0.2 eV (0.87 on average) were 58% off, and 86% had the right sign. So rev-vdW-DF2 missed our pass mark (0.2 eV and 25%, with differences under 50% off and 85% right in sign). RPBE met it. Trends between faces are barely tested. No measured case had a halogen, a precursor or a large ligand, or was on Mo or a silicide.", "A random 162 steps were searched again on PET-MAD alone, about three times as hard and from another seed. In rev-vdW-DF2 its top was over 0.1 eV lower (about 14% of a typical barrier) in 24, and that much higher in 11. Only 10 of the lower ones were converged saddles that lead to the products, and those were at most 0.5 eV lower.", "As a test of the program alone, VASP made r²SCAN+rVV10 single points on the same structures for 1099 steps of smaller fragments without spin. Its barriers differed from our DFT code's by a mean 0.004 eV (0.6% of their mean size), and by at most 0.03."], "outcome": "The top is a saddle that was converged on DFT's forces, with a negative curvature along its mode. DFT relaxations from its two sides gave the structures before and after it. Those could stop at 0.05 eV/Å, so either may be a shelf and no true minimum.", "top_above_the_reactants_eV": {"rev-vdW-DF2": 0.51, "r²SCAN+rVV10": 0.69, "optB88-vdW": 0.56, "RPBE": 0.92, "range": "0.41 eV, 61% of their mean size (0.18 eV without RPBE)"}, "top_above_the_free_molecule_eV": {"rev-vdW-DF2": 0.1, "r²SCAN+rVV10": 0.27, "optB88-vdW": 0.04, "RPBE": 1.14, "range": "1.10 eV, 284% of their mean size (0.23 eV without RPBE)", "signs": "agree"}, "reaction_energy_eV": {"rev-vdW-DF2": -1.25, "r²SCAN+rVV10": -1.34, "optB88-vdW": -1.19, "RPBE": -0.67, "range": "0.67 eV, 60% of their mean size (0.15 eV without RPBE)", "signs": "agree"}, "rates": {"about": "By transition-state theory, at kT/h over the highest in free energy of the top and the two sides, with no tunnelling, diffusion or count of equivalent paths. Where two fragments meet, a constant is per site, and is to be multiplied by both coverages. The adsorbate's atoms vibrate harmonically on a rigid slab, with imaginary modes and those under 50 cm⁻¹ raised to that, which understates the entropy of what is loosely bound.", "°C": [200, 300, 400], "forward": {"rev-vdW-DF2_zero_point_change_to_the_top_eV": -0.03, "rev-vdW-DF2_prefactor_over_the_top_at_300_°C_per_s": "2.5e+12", "log10_rate_constant_per_s": {"rev-vdW-DF2": [7.3, 8.2, 8.9], "r²SCAN+rVV10": [5.3, 6.6, 7.5], "optB88-vdW": [6.7, 7.7, 8.4], "RPBE": [2.9, 4.6, 5.8], "range": [4.4, 3.6, 3.1], "range_without_RPBE": [2.0, 1.6, 1.4]}}, "backward": {"rev-vdW-DF2_zero_point_change_to_the_top_eV": -0.02, "rev-vdW-DF2_prefactor_over_the_top_at_300_°C_per_s": "4.5e+12", "log10_rate_constant_per_s": {"rev-vdW-DF2": [-6.0, -2.7, -0.4], "r²SCAN+rVV10": [-8.8, -5.1, -2.4], "optB88-vdW": [-5.9, -2.6, -0.3], "RPBE": [-4.1, -1.2, 0.9], "range": [4.7, 3.9, 3.3], "range_without_RPBE": [2.9, 2.5, 2.1]}}, "from_the_gas": {"about": "Of an ideal gas that is trapped at every collision, and then either leaves or takes this step, on 15 sites a nm².", "collisions_per_site_and_s_at_10_Pa": [5000.0, 4600.0, 4200.0], "log10_chance_per_collision": {"rev-vdW-DF2": [-5.9, -5.6, -5.3], "r²SCAN+rVV10": [-7.8, -7.1, -6.6], "optB88-vdW": [-5.3, -5.1, -4.8], "RPBE": [-17.0, -14.7, -13.1], "range": [11.7, 9.6, 8.3], "range_without_RPBE": [2.5, 2.0, 1.8]}}}, "in_rev-vdW-DF2": {"apart": {"SiBr2Cl2*": "no bond to the slab", "Cl*": "Cl to 1 Si and 1 Ti", "SiBr2Cl*": "Si to 1 Si"}, "along_the_path": {"before": {"eV_against_the_top_on_the_structures_mesh": -0.49, "parting_Si2–Cl3_Å": 2.04, "bonded": "no bond to the slab"}, "top": {"eV_against_the_top_on_the_structures_mesh": 0.0, "parting_Si2–Cl3_Å": 2.28, "bonded": "Cl to 1 Ti"}, "after": {"eV_against_the_top_on_the_structures_mesh": -1.53, "parting_Si2–Cl3_Å": 4.29, "bonded": "Si to 1 Si; Cl to 1 Si and 1 Ti"}}, "at_the_top": {"bonds_to_the_slab_Å": {"Cl3–Ti(s)": [2.56]}, "own_bonds_Å": {"Cl1–Si2": 2.08, "Si2–Cl3": 2.28, "Si2–Br4": 2.27, "Si2–Br5": 2.25}, "bader_charge_e": -0.39, "bader_charges_e": {"Cl1": -0.71, "Si2": 2.19, "Cl3": -0.67, "Br4": -0.6, "Br5": -0.61}, "work_function_eV": {"clean": 4.95, "with_it": 5.26}, "d_band_centre_of_the_bonded_atoms_when_clean_eV": 1.01, "largest_move_of_a_slab_atom_Å": 0.21, "wavenumbers_cm-1": "73i 10 21 37 48 59 90 116 139 152 185 222 368 428 481", "structure_Å": "Cl1 0.00 0.00 4.58; Si2 0.03 1.12 2.83; Cl3 -0.42 -0.69 1.51; Br4 2.10 2.04 2.92; Br5 -1.65 2.58 3.17; Ti(s) 0.27 -0.41 -0.94"}}, "notes": ["SiBr2Cl2* is taken as it lands from the gas, with no full bond from its Si to the slab. A form with one may be much lower, and may be the one in which it lands on another face.", "In RPBE the reactant lies above the free molecule at this structure, so that method's rates here mean little."], "run_times": ["a search for a fragment's poses with the learned potential PET-MAD (95 atoms): 424 s on 16 vCPUs (AMD EPYC).", "a search for a step's saddles with the learned potential PET-MAD (95 atoms): 3,748 s on 16 vCPUs (Intel Xeon).", "rev-vdW-DF2 search for a saddle and its ends in our DFT code, with the learned potential PET-MAD choosing the steps, 2 runs (95 atoms): 543 to 4,915 s each on 16 vCPUs (AMD EPYC).", "rev-vdW-DF2 relaxation of a slab in our DFT code (90 atoms): 52 s on 16 vCPUs (Intel Xeon).", "rev-vdW-DF2 single point on a slab in our DFT code, with a search for lower electronic states, 3 runs (90 to 95 atoms): 22 to 557 s each on 16 vCPUs (AMD EPYC, Intel Xeon).", "r²SCAN+rVV10 single point on a slab in our DFT code, with a search for lower electronic states, 2 runs (90 to 95 atoms): 124 to 342 s each on 16 vCPUs (AMD EPYC, Intel Xeon).", "optB88-vdW single point on a slab in our DFT code, with a search for lower electronic states, 2 runs (90 to 95 atoms): 57 to 68 s each on 16 vCPUs (AMD EPYC, Intel Xeon).", "RPBE single point on a slab in our DFT code, with a search for lower electronic states, 2 runs (90 to 95 atoms): 38 to 167 s each on 16 vCPUs (AMD EPYC, Intel Xeon).", "searches for saddles and their ends with a learned potential, and not DFT (95 atoms): 26 s on one shared H100.", "rev-vdW-DF2 force constants of an adsorbate by finite differences in our DFT code (95 atoms): 1,281 s on 16 vCPUs (Intel Xeon)."]}